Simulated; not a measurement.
{"formula": "Ni6PtGa", "space_group": "P-6m2", "property": "magnetocrystalline anisotropy and orbital moments", "method": {"name": "r²SCAN with spin–orbit coupling, in the projected form, by second variation, summed by tetrahedra, without the spins' canting", "program": "dft", "known_error": "On 20 ferromagnetic metals in our tests, given their measured structures and orders, it had the measured easy direction for 16 and the anisotropy constant within a factor of two for 10, but another order can reverse its sign. r²SCAN has no unique form for spins that can tilt. On 60 random magnets with small cells, in the DFT code but with smearing, older PAW data and coarser k-meshes, the spin–orbit part in its multicollinear form, which we trust less, differed from the projected form's by a median of 21%, and had the other sign for 6."}, "notes": ["With so heavy an element, second variation can be a third off a self-consistent result.", "The anisotropy is for 0 K, and includes the dipolar energy. We haven't tested the orbital moments against measurements.", "An element's sites are numbered as they come in the structure.", "The remaining notes are on the crystal's structure and ground state.", "r²SCAN can give a metal moments that are too large, or that the real one lacks, and can choose the wrong order."], "values": {"anisotropy_constant_MJ_per_m3": -0.89, "anisotropy_energy_meV_per_magnetic_atom": -0.073, "easy_plane_at_right_angles_to": "c", "direction_is_clear_of_the_k_point_error": true, "field_that_turns_it_out_of_the_plane_T": 4.8, "spin_magnetisation_T": 0.46, "orbital_moments_μB": {"spins along c": {"Ni1": 0.032, "Ni2": 0.034, "Pt": 0.1, "Ga": -0.003}, "spins along a": {"Ni1": 0.04, "Ni2": 0.02, "Pt": 0.116, "Ga": -0.002}}}, "structure": {"cell": {"a": 5.062, "c": 4.152}, "sites": [["Ni", "3j", 0.5037, 0.4963, 0], ["Ni", "3k", 0.8306, 0.1694, 0.5], ["Pt", "1a", 0, 0, 0], ["Ga", "1d", "1/3", "2/3", 0.5]], "relaxed_in": "r²SCAN", "starting_structure": "a calculated one from the Alexandria database"}, "ground_state": {"method": "r²SCAN", "program": "dft", "energy_above_hull_meV_per_atom": 56, "magnetic_order": "ferromagnetic"}, "notes_on_the_results": {"notes": ["Spin–orbit coupling is added to the collinear state by second variation. In r²SCAN the spin moments within atomic spheres are Ni1 0.61, Ni2 0.63, Pt 0.34 μB. The magnetic atoms are taken to be those of Ni1, Ni2 and Pt.", "The spins lie in the plane at right angles to c. Along c they cost 0.073 meV per magnetic atom more, so K = −0.89 MJ/m³, to within about 0.25 from the k-points and how they are summed.", "In meV per magnetic atom, the energy along a less that along c is made of −0.115 from spin–orbit coupling in second variation with smearing, +0.041 from removing the smearing and +0.000 from the dipolar fields between the atoms (without a sample's shape). Half the change in each element's spin–orbit energy is Ni +0.073, Pt −0.145, Ga +0.002. That splits what two elements cause together equally between them, and would add up to the first part if second order were exact. Here the shares add up to −0.070, which is far from it, so they are at best a rough guide to which element causes the anisotropy.", "Orbital moments are means over a site's atoms, projected on orthogonalised (Löwdin) atomic orbitals, in second variation, and positive where parallel to the atom's spin.", "As a magnet it has no easy axis, and so no magnetic hardness.", "The dipolar part is summed over the spin density of the run without spin–orbit coupling. It leaves out each atom's field on itself, taking an atom to be all the points that lie nearest to it.", "In its projected form, r²SCAN sees the spin density only along the direction that is being tested, so a tilt of the spins away from that direction has no exchange field. Symmetry lets the spins cant when they lie along some of these directions. The projected form leaves out the energy of that canting, which can exceed the whole anisotropy, and reverse its sign.", "The finest k-mesh has 15,552 points. The directions' energies are summed on it by tetrahedra, which have no smearing but converge more slowly with the k-mesh. The density, the spin and orbital moments and the elements' shares have a Gaussian smearing of 0.1 eV. The PAW data and the cutoff, of 627 eV, are the defaults of the DFT code."]}, "run_times": {"this_property": ["r²SCAN single point (8 atoms, 576 k-points, spin-polarised): 33 s on 4 vCPUs (Intel Xeon).", "NumPy and SciPy, dipolar sum over the spin density: 4 s on 4 vCPUs (Intel Xeon).", "r²SCAN single point with force-theorem magnetic anisotropy, continued from the converged state, 2 runs (8 atoms, 576 k-points, spin-polarised): 4.3 min (4,608-point k-mesh for the non-self-consistent bands) and 7.8 min (15,552-point k-mesh for the non-self-consistent bands) on 4 vCPUs (Intel Xeon).", "Together these used 51 vCPU-minutes."]}}